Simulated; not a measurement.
{"formula": "CsBiGeS4", "space_group": "P2_1/c", "property": "an insulator's gap by GW with its levels iterated, and r²SCAN's screening held", "method": {"name": "evGW₀, starting from the crystal as relaxed in r²SCAN+rVV10", "program": "VASP 6.6.1; our DFT code", "as_run": ["evGW₀, by VASP on top of our DFT code's G₀W₀, on the structure that r²SCAN+rVV10 relaxed in our DFT code, without spin–orbit coupling or phonons. The levels in G are iterated, while the orbitals and the screening stay r²SCAN's."], "by_quantity": ["band gap, least direct gap: evGW₀"], "in_general": "The quasiparticle levels are put back into the Green's function until they reproduce themselves, while the orbitals and the screening stay r²SCAN's. That suits s and p semiconductors, and fails where r²SCAN's bands are poor. Spin–orbit coupling and phonons are left out. On nine simple solids it missed measured gaps, with phonons' effect removed, by 0.1 eV on average and 0.4 at worst. Our DFT code calculates the first step and VASP the further cycles. Our own scripts extrapolate the first step in plane waves and k-points, add the cycles' change, and interpolate onto denser bands."}, "notes": ["evGW₀, by VASP on top of our DFT code's G₀W₀, on the structure that r²SCAN+rVV10 relaxed in our DFT code, without spin–orbit coupling or phonons. The levels in G are iterated, while the orbitals and the screening stay r²SCAN's.", "Convergence: the first step is our DFT code's, extrapolated in its k-mesh and basis, with a remainder that is fitted to higher cutoffs in small cells. What the cycles add to it is VASP's, on 2 k-points with the screening cut off at 100 eV. The numerical error is about ±0.15 eV, its largest part from interpolating between the mesh's k-points."], "structure": {"cell": {"a": 6.543, "b": 6.847, "c": 18.995, "beta": 111.41}, "sites": [["Cs", "4e", 0.2103, 0.2523, 0.4667], ["Bi", "4e", 0.3166, 0.7054, 0.2766], ["Ge", "4e", 0.1228, 0.2267, 0.6621], ["S", "4e", 0.1471, 0.1689, 0.7806], ["S", "4e", 0.2267, 0.7547, 0.4096], ["S", "4e", 0.3127, 0.5157, 0.1402], ["S", "4e", 0.3007, 0.008, 0.1496]], "relaxed_in": "r²SCAN+rVV10", "starting_structure": "a measured one from the Crystallography Open Database"}, "values": {"band_gap_by_evGW₀_in_eV": 3.2, "least_direct_gap_by_evGW₀_in_eV": 3.34}, "notes_on_the_results": {"notes": ["Band gap by evGW₀: 3.20 eV, indirect, from a point near k = (0.19, 0.22, 0.17) to the zone-boundary point k = (0.5, 0, −1). The least direct gap is 3.34 eV, at the zone-boundary point k = (0.5, 0, −1). Here k is in the reciprocal axes of the conventional cell.", "Between the two edge states r²SCAN gives a gap of 2.13 eV, one step of GW from it gives 3.04 and evGW₀ gives 3.20.", "One step keeps only the share Z of the correction, 0.75 at the top and 0.79 at the bottom, and iterating the levels restores part of the rest.", "Spin–orbit coupling narrows r²SCAN's gap by 0.37 eV, which isn't included."], "on_the_method": {"caveats": ["The numerical error is about ±0.15 eV, its largest part from interpolating between the mesh's k-points."], "uncertainty_of_the_calculation": {"band gap": "0.15 eV"}}}, "run_times": {"this_calculation": ["Our DFT code, G₀W₀@r²SCAN quasiparticle energies with their ground state, 3 runs (28 atoms): from 43 s (4 k-points, 1,923 bands, 100 eV screening cutoff) to 1.8 min (2 k-points, 2,076 bands, 105 eV screening cutoff) on 16 vCPUs (AMD EPYC), summing to 3.2 min.", "Our DFT code, G₀W₀@r²SCAN quasiparticle energies with their ground state, 3 runs (28 atoms): from 24 s (9 k-points, 1,923 bands, 100 eV screening cutoff) to 4.6 min (2 k-points, 7,683 bands, 260 eV screening cutoff) on 60 vCPUs (AMD EPYC), summing to 6.3 min.", "Our DFT code, r²SCAN+rVV10 single point with band energies (28 atoms, 12 k-points, bands at 4 k-points): 6 s on 16 vCPUs (AMD EPYC).", "Our DFT code, r²SCAN single point (28 atoms, 12 k-points): 18 s on 4 vCPUs (Intel Xeon).", "Our DFT code, r²SCAN single point (28 atoms, 60 k-points): 11 s on 16 vCPUs (AMD EPYC).", "Our DFT code, r²SCAN single point with band energies, 2 runs (28 atoms, 12 k-points): 23 s (bands at 27 k-points) and 27 s (bands at 58 k-points) on 16 vCPUs.", "Our DFT code, r²SCAN single point with band energies (28 atoms, 12 k-points, bands at 2 k-points): 21 s on 4 vCPUs (Intel Xeon).", "Our DFT code, r²SCAN+SOC single point with band energies (28 atoms, 12 k-points, with a search for the band edges over many further k-points): 59 s on 16 vCPUs (AMD EPYC)."]}}